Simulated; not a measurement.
{"formula": "Li4FeAsO6", "space_group": "C2", "property": "band gap", "method": {"name": "HSE06, without phonons or spin–orbit coupling", "program": "dft", "known_error": "In our tests on 44 magnetic insulators of 3d metals, HSE06 missed the measured gap, mostly an edge of absorption, by 0.7 eV on average, and was usually too wide."}, "notes": ["Whether the gap is direct is judged in the zone of the magnetic cell, which is twice as large as the crystal's primitive cell and folds its bands.", "Excitations within a partly filled d shell can absorb light far below this gap.", "The remaining notes are on the crystal's structure and ground state.", "r²SCAN+U can choose the wrong magnetic order, or give one to a crystal that really has none."], "values": {"band_gap_eV": 3.63, "gap_type": "indirect", "least_direct_gap_eV": 3.67, "sizes_of_the_largest_moments_within_atomic_spheres_μB": {"Fe": 4.02, "O": 0.1}}, "structure": {"cell": {"a": 5.026, "b": 8.692, "c": 5.044, "beta": 109.71}, "sites": [["Li", "2a", 0, 0, 0], ["Li", "2a", 0, 0.3254, 0], ["Li", "2a", 0, 0.6482, 0], ["Li", "2b", 0, 0.1599, 0.5], ["Fe", "2b", 0, 0.8261, 0.5], ["As", "2b", 0, 0.4922, 0.5], ["O", "4c", 0.2164, 0.647, 0.727], ["O", "4c", 0.2273, 0.4872, 0.2804], ["O", "4c", 0.2352, 0.3454, 0.7259]], "relaxed_in": "r²SCAN+U (U = 2.5 eV on Fe)", "starting_structure": "a calculated one from the Open Quantum Materials Database"}, "ground_state": {"method": "r²SCAN+U", "program": "dft", "energy_above_hull_meV_per_atom": 72, "band_gap_eV": 2.58, "magnetic_order": "antiferromagnetic"}, "run_times": {"this_property": ["HSE06 single point with band energies (24 atoms, 32 k-points, bands at 5 k-points, spin-polarised): 64 s on 16 vCPUs (Intel Xeon)."]}}